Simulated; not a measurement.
{"formula": "Mg3PtCu2", "space_group": "P-3m1", "property": "relaxed structure and formation energy", "method": {"name": "r²SCAN", "program": "our DFT code", "known_error": "On alloys and other crystals with few anions or none in our tests, it missed measured formation enthalpies by 0.05 eV per atom and volumes by 1.5% on average. Its competing phases and elements may have used any of our builds. Put on one zero, their energies agreed within 0.13 meV per atom in nine of ten, but about one magnetic run in fifty ended in another state."}, "notes": ["A learned potential took the relaxation's first steps, and DFT finished it. No distortion of lower symmetry was looked for, except any that an order of spins or orbitals brings, so the crystal may be unstable against one.", "The values with spin–orbit coupling rest on a further run, with no atom moved. All the others leave it out. In our tests on six compounds, our DFT code and VASP differed by 0.01 eV per atom on average in the coupling's effect on the formation energy.", "The hull is built from a list of measured and predicted phases of these elements, in the same method. Most of those were relaxed by a learned potential and then loosely by DFT, which in a few left the potential's cell as it was.", "In our tests the cohesive energies of 22 transition metals missed by 0.4 eV per atom on average, and a compound carries its elements' errors in proportion.", "The states at the Fermi level are averaged over about 0.1 eV.", "A label such as Mg1 counts that element's sites, in the structure's order.", "The formation energy is relative to hcp Mg, fcc Pt and fcc Cu.", "Our list of phases has no other structure of this formula, so none was compared."], "values": {"formation_energy_eV_per_atom": -0.372, "energy_above_hull_meV_per_atom": 61, "cohesive_energy_eV_per_atom": 3.47, "band_gap_eV": 0.0, "states_at_fermi_level_per_eV_per_atom": 0.31, "unenhanced_sommerfeld_coefficient_mJ_per_K2_per_mol_of_atoms": 0.73, "density_g_per_cm3": 7.15, "volume_Å3_per_atom": 15.28, "magnetic_order": "none", "formation_energy_with_spin_orbit_eV_per_atom": -0.358, "band_gap_with_spin_orbit_eV": 0.0, "states_at_fermi_level_with_spin_orbit_per_eV_per_atom": 0.32, "dimensions_of_bonding": 3, "is_polar": false, "nearest_neighbours_Å": {"Mg–Pt": 2.7, "Mg–Cu": 2.71}, "neighbours": {"Mg1": "3 Pt at 2.70 Å, 5 Cu at 2.71 Å and 6 Mg at 3.13 Å", "Mg2": "4 Cu at 2.71 Å, 4 Pt at 2.71 Å and 6 Mg (3 at 3.12 and 3 at 3.13 Å)", "Mg3": "7 Cu at 2.71 Å, 1 Pt at 2.71 Å and 6 Mg (3 at 3.12 and 3 at 3.13 Å)", "Pt": "8 Mg (3 at 2.70 and 5 at 2.71 Å) and 6 Cu (3 at 3.12 and 3 at 3.13 Å)", "Cu1": "8 Mg at 2.71 Å and 6 Pt at 3.13 Å", "Cu2": "8 Mg at 2.71 Å and 6 Cu at 3.13 Å", "Cu3": "8 Mg at 2.71 Å, 3 Pt at 3.12 Å and 3 Cu at 3.13 Å"}, "lowest_mixture_of_other_formulas": [{"formula": "MgCu2", "space_group": "Fd-3m", "share_of_atoms": 0.5, "formation_energy_eV_per_atom": -0.126, "structure_is_from": "the Materials Project"}, {"formula": "Mg2Pt", "space_group": "I4/mcm", "share_of_atoms": 0.5, "formation_energy_eV_per_atom": -0.739, "structure_is_from": "the Materials Project"}], "energy_above_that_mixture_meV_per_atom": 61}, "structure": {"cell": {"a": 4.42, "c": 10.839}, "sites": [["Mg", "2c", 0, 0, 0.2497], ["Mg", "2d", "1/3", "2/3", 0.0829], ["Mg", "2d", "1/3", "2/3", 0.583], ["Pt", "2d", "1/3", "2/3", 0.8328], ["Cu", "1a", 0, 0, 0], ["Cu", "1b", 0, 0, 0.5], ["Cu", "2d", "1/3", "2/3", 0.3331]], "relaxed_in": "r²SCAN", "before_relaxation": {"source": "a calculated one from the Alexandria database", "space_group": "P-3m1", "cell": {"a": 4.467, "c": 10.925}, "sites": [["Mg", "2c", 0, 0, 0.2484], ["Mg", "2d", "1/3", "2/3", 0.0829], ["Mg", "2d", "1/3", "2/3", 0.5831], ["Pt", "2d", "1/3", "2/3", 0.8325], ["Cu", "1a", 0, 0, 0], ["Cu", "1b", 0, 0, 0.5], ["Cu", "2d", "1/3", "2/3", 0.3319]]}}, "notes_on_the_results": {"notes": ["No lower state came from starting with parallel or opposed spins."]}, "run_times": {"relaxation_and_ground_state": ["The learned potential PET-MAD, first guess at the structure, which DFT may not use (12 atoms): 10 s on 4 vCPUs (Intel Xeon).", "Our DFT code, r²SCAN single point, 8 runs (12 atoms): from 9 s (243 k-points, light settings) to 26 s (243 k-points, spin-polarised, light settings) on 4 vCPUs (AMD EPYC), summing to 2.2 min.", "Our DFT code, r²SCAN single point, 4 runs (24 atoms, 128 k-points, spin-polarised, light settings): 15 to 25 s each on 16 vCPUs (AMD EPYC), summing to 76 s.", "Our DFT code, r²SCAN relaxation, 2 runs (12 atoms, 4 steps): 6 s (243 k-points) and 12 s (605 k-points) on 16 vCPUs (AMD EPYC).", "Our DFT code, r²SCAN single point with band energies (12 atoms, 243 k-points, bands at 139 k-points): 12 s on 16 vCPUs (AMD EPYC).", "Our DFT code, r²SCAN single point with density of states (12 atoms, 144 k-points, 1,152-point k-mesh for the density of states): 10 s on 16 vCPUs (AMD EPYC).", "Our DFT code, r²SCAN+SOC single point with density of states (12 atoms, 144 k-points, 1,152-point k-mesh for the density of states): 26 s on 16 vCPUs (AMD EPYC).", "Together these used 48 vCPU-minutes."]}}